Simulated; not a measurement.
{"formula": "SrGa2Bi", "space_group": "P2_1/m", "property": "relaxed structure and formation energy", "method": {"name": "r²SCAN+rVV10", "program": "dft"}, "notes": ["A learned potential took the relaxation's first steps, and DFT finished it. No distortion of lower symmetry was looked for, except any that an order of spins or orbitals brings, so the crystal may be unstable against one.", "The hull is built from a list of measured and predicted phases of these elements, in the same method. Most of those were relaxed by a learned potential and then loosely by DFT, which in a few left the potential's cell as it was.", "Without spin–orbit coupling, which lowers free atoms of Tl, Pb, Bi and Po, the cohesive energy is too high.", "The states at the Fermi level are averaged over about 0.1 eV.", "A label such as Ga1 counts that element's sites, in the structure's order.", "Our list of phases has no other structure of this formula, so none was compared."], "values": {"formation_energy_eV_per_atom": -0.492, "energy_above_hull_meV_per_atom": 88, "cohesive_energy_eV_per_atom": 3.13, "band_gap_eV": 0.0, "states_at_fermi_level_per_eV_per_atom": 0.4, "unenhanced_sommerfeld_coefficient_mJ_per_K2_per_mol_of_atoms": 0.95, "density_g_per_cm3": 6.84, "volume_Å3_per_atom": 26.48, "magnetic_order": "none", "formation_energy_with_spin_orbit_eV_per_atom": -0.497, "band_gap_with_spin_orbit_eV": 0.0, "states_at_fermi_level_with_spin_orbit_per_eV_per_atom": 0.4, "dimensions_of_bonding": 3, "is_polar": false, "nearest_neighbours_Å": {"Ga–Ga": 2.61, "Ga–Bi": 2.8, "Sr–Ga": 3.39}, "neighbours": {"Sr": "7 Ga at 3.39 to 3.54 Å and 5 Bi (2 at 3.45, 2 at 3.49 and 1 at 3.76 Å)", "Ga1": "4 Ga (2 at 2.61, 1 at 2.68 and 1 at 2.70 Å), 1 Bi at 2.80 Å and 4 Sr (2 at 3.39 and 2 at 3.54 Å)", "Ga2": "6 Ga at 2.61 to 2.95 Å and 3 Sr (2 at 3.49 and 1 at 3.53 Å) [2 more Ga at 3.41 Å]", "Bi": "1 Ga at 2.80 Å, 2 Bi at 3.28 Å and 5 Sr (2 at 3.45, 2 at 3.49 and 1 at 3.76 Å)"}, "lowest_mixture_of_other_formulas": [{"formula": "SrGa4", "space_group": "I4/mmm", "share_of_atoms": 0.625, "formation_energy_eV_per_atom": -0.492, "structure_is_from": "the Materials Project"}, {"formula": "SrBi2", "space_group": "P2_1/m", "share_of_atoms": 0.375, "formation_energy_eV_per_atom": -0.726, "structure_is_by_analogy": true}], "energy_above_that_mixture_meV_per_atom": 88}, "structure": {"cell": {"a": 4.65, "b": 4.314, "c": 10.627, "beta": 96.55}, "sites": [["Sr", "2e", 0.1922, 0.25, 0.2362], ["Ga", "2e", 0.2493, 0.25, 0.632], ["Ga", "2e", 0.7176, 0.25, 0.504], ["Bi", "2e", 0.3478, 0.25, 0.8971]], "relaxed_in": "r²SCAN+rVV10", "before_relaxation": {"source": "a calculated one from the Alexandria database", "space_group": "P2_1/m", "cell": {"a": 4.703, "b": 4.396, "c": 10.754, "beta": 95.7}, "sites": [["Sr", "2e", 0.1933, 0.25, 0.2415], ["Ga", "2e", 0.2648, 0.25, 0.6347], ["Ga", "2e", 0.7336, 0.25, 0.5035], ["Bi", "2e", 0.3463, 0.25, 0.9015]]}}, "notes_on_the_results": {"notes": ["The values with spin–orbit coupling rest on a further run, with no atom moved. All the others leave it out. The coupling's change in the states at the Fermi level is only rough, above all near a band's edge, since its tetrahedra aren't corrected for the bands' curvature.", "The formation energy is relative to fcc Sr (ferromagnetic in r²SCAN+rVV10, unlike the real metal; the moments lower that metal by about 8 meV per Sr atom), α-Ga and rhombohedral Bi.", "No lower state came from starting with parallel or opposed spins."], "on_the_method": {"known_error": "On compounds with a large volume per atom in our tests, it missed measured formation enthalpies by 0.06 eV per atom and volumes by 1.7% on average. Its competing phases and elements may have used any of our builds. Put on one zero, their energies agreed within 0.13 meV per atom in nine of ten, but about one magnetic run in fifty ended in another state."}}, "run_times": {"relaxation_and_ground_state": ["The learned potential PET-MAD, first guess at the structure, which DFT may not use (8 atoms): 11 s on 4 vCPUs (AMD EPYC).", "r²SCAN+rVV10 single point, 4 runs (8 atoms): from 9 s to 14 s (both of those: 168 k-points, light settings) on 4 vCPUs (AMD EPYC), summing to 49 s.", "r²SCAN+rVV10 single point, 8 runs: from 7 s (8 atoms, 168 k-points, spin-polarised, light settings) to 20 s (16 atoms, 84 k-points, spin-polarised, light settings) on 16 vCPUs (AMD EPYC), summing to 97 s.", "r²SCAN+rVV10 relaxation, 2 runs (8 atoms): 17 s (196 k-points, 7 steps) and 18 s (440 k-points, 4 steps) on 16 vCPUs (AMD EPYC).", "r²SCAN+rVV10 single point with band energies (8 atoms, 210 k-points, bands at 299 k-points): 14 s on 16 vCPUs (AMD EPYC).", "r²SCAN+rVV10 single point with density of states (8 atoms, 96 k-points, 768-point k-mesh for the density of states): 10 s on 16 vCPUs (AMD EPYC).", "r²SCAN+rVV10+SOC single point with density of states (8 atoms, 96 k-points, 768-point k-mesh for the density of states): 34 s on 16 vCPUs (AMD EPYC).", "Together these used 55 vCPU-minutes."]}}